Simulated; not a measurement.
{"formula": "AgNbO(SeO3)2", "space_group": "Cmcm", "property": "band gap under pressure", "method": {"name": "r²SCAN+rVV10, from cells of slightly less and more volume with the shape and atoms relaxed, at 0 K", "program": "dft", "known_error": "In our tests of r²SCAN on nine mostly stiff crystals without moments, the gap's dE/d ln V was on average 1.0 eV from the measured one and its dE/dP 7 meV per GPa, though a soft crystal's error per GPa can be many times that."}, "notes": ["Its molecules, chains or layers are only weakly bound to one another, so the modulus, and any slope per GPa, is rough.", "The remaining notes are on the crystal's structure and ground state.", "r²SCAN+rVV10 puts Cu's and Ag's filled d levels too high, so such a compound's gap is typically 0.8 to 1.5 eV too narrow, and can close."], "values": {"gap_slope_with_pressure_meV_per_GPa": -32.5, "gap_slope_with_log_volume_eV": 1.51, "least_direct_gap_slope_with_log_volume_eV": 1.51, "hydrostatic_bulk_modulus_GPa": 46.3}, "structure": {"cell": {"a": 10.691, "b": 7.748, "c": 7.288}, "sites": [["Ag", "4a", 0, 0, 0], ["Nb", "4b", 0, 0.5, 0], ["Se", "8g", 0.2127, 0.2351, 0.25], ["O", "4c", 0, 0.5829, 0.25], ["O", "8g", 0.1462, 0.0406, 0.25], ["O", "16h", 0.1318, 0.3287, 0.0665]], "relaxed_in": "r²SCAN+rVV10", "starting_structure": "a measured one from the Crystallography Open Database"}, "ground_state": {"method": "r²SCAN+rVV10", "program": "dft", "energy_above_hull_meV_per_atom": 0, "band_gap_eV": 1.78, "magnetic_order": "none"}, "notes_on_the_results": {"notes": ["With 2% less and more volume (steps of 0.02 in ln V), and the shape and atoms relaxed, the pressure changes by +1.00 and −0.85 GPa, which is a bulk modulus of 46.3 GPa. Each 1% of volume changes a by 0.44%, b by 0.44% and c by 0.12%.", "The r²SCAN+rVV10 gap changes by −31 meV when squeezed and by +29 meV when stretched, so dE/d ln V is 1.51 eV and dE/dP is −32.5 meV per GPa.", "The gap stays direct, so the least direct gap has nearly the same slope."]}, "run_times": {"this_property": ["r²SCAN+rVV10 relaxation in a fixed cell, 8 runs (22 atoms, 128 k-points): from 13 s (1 step) to 27 s (6 steps) on 16 vCPUs (AMD EPYC), summing to 2.8 min.", "r²SCAN+rVV10 single point with band energies, 3 runs (22 atoms, 36 k-points, bands at 36 k-points): 9 to 12 s each on 16 vCPUs (AMD EPYC), summing to 32 s.", "Together these used 54 vCPU-minutes."]}}